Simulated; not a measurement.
{"formula": "NiIr2", "space_group": "I4/mmm", "property": "Mössbauer parameters", "of": {"nucleus": "193Ir"}, "method": {"name": "r²SCAN", "program": "dft", "known_error": "These runs use's own PAW data, which differ from the ground state's."}, "notes": ["Spin–orbit coupling is left out, which can move the gradients at and beside Ir. In our tests it moved some heavy elements' by next to nothing, and Bi's in Bi₂Se₃ by over half.", "The line was fitted to shifts from −2.26 to +0.26 mm/s, so one outside that range may be further off."], "structure": {"cell": {"a": 2.691, "c": 10.809}, "sites": [["Ni", "2a", 0, 0, 0], ["Ir", "4e", 0, 0, 0.3369]], "relaxed_in": "r²SCAN", "starting_structure": "a calculated one from the Alexandria database"}, "values": {"sites": {"Ir": {"isomer_shift_mm_per_s": 0.38, "quadrupole_splitting_mm_per_s": 0.53, "Vzz_1e21_V_per_m2": 3.41, "asymmetry": 0, "Vzz_axis": "along c"}}}, "ground_state": {"method": "r²SCAN", "program": "dft", "energy_above_hull_meV_per_atom": 55, "magnetic_order": "none"}, "notes_on_the_results": {"notes": ["The parameters are for atoms at rest. Velocities are for the γ ray of 73 keV. The splitting has the sign of eQVzz, for the ground level's tabulated quadrupole moment Q of +751 mb (Stone, IAEA, INDC(NDS)-0833, 2021).", "At Ir, a coarser mesh of k-points changes the quadrupole splitting by 0.03 mm/s.", "By Löwdin's projections in the DFT code, Ir's d orbitals hold 7.90 electrons, and dxy + dx²−y² − (dxz + dyz)/2 − dz² is −0.06, with z along the axis of Vzz. These counts move charge from anions to cations, so they compare only between sites with like neighbours, and to about 0.03 electron. A positive imbalance makes Vzz more positive, but uneven p orbitals, which aren't counted, often outweigh it.", "The isomer shift is against Ir metal, from the density at the nucleus by a straight line that is fitted to the measured shifts of 7 sites. So few sites make the known error itself unsure, and five of them are complex ions, which we calculated in salts of our own choice.", "The remaining notes are on the crystal's structure and ground state.", "Another structure of this formula, one from Alexandria in space group Immm, lies 47 meV per atom below the crystal."]}, "run_times": {"this_property": ["r²SCAN single point with electric field gradients (3 atoms, 24,696 k-points): 1.9 min on 4 vCPUs (Intel Xeon).", "r²SCAN single point with electric field gradients on a coarser k-mesh as a check (3 atoms, 10,800 k-points): 37 s on 4 vCPUs (Intel Xeon).", "r²SCAN single point (3 atoms, 6,561 k-points): 21 s on 4 vCPUs (AMD EPYC).", "Together these used 11 vCPU-minutes."]}}